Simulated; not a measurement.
{"series": "Monolayers of α-In₂Se₃'s type, with S–Ga–Se–X–S from the bottom", "what_changes": "the element X", "about": "These values are gathered from the members' own records, and the series may have further members that aren't given here. A pair of members is compared in the methods that have both. The methods disagree on it if two put it in opposite orders, each by more than any stated margin, and it's otherwise too close to tell if one is within that margin. Signs are counted likewise. A percentage is null where the mean size is within the margin. Agreement between methods doesn't show that they're right.", "quantities": [{"quantity": "the size of the polarisation, in pC/m", "methods_and_checks": ["Plane-wave PAW DFT in VASP, for free-standing layers with static nuclei, each in its method's own structure. Any values in HSE06 or the RPA are instead single points on the r²SCAN+rVV10 structures. Each layer's type of structure is assumed, and it may never have been made in that form. The cell is hexagonal, with 5 atoms. In the polar form the planes are stacked as AbBcA from the bottom, so that the lower metal is fourfold and the upper one sixfold, and reversal swaps those. The polar shift is the middle anion's height over the metals' mean. A metal counts as sixfold if its second distance to that anion is under 1.38 times its first, unless both metals' are over 1.3 times and they have slid over 0.3 of the lattice constant from the stacking AbCaB. The barrier is the top of the path over the polar form, with that form's lattice held. Polarisations, energies and gaps weren't checked against measurements. r²SCAN+rVV10's polar displacements are 21% off those measured in bulk crystals."], "members": [{"member": "GaInS₂Se (S–Ga–Se–In–S from the bottom)", "note": "In r²SCAN+rVV10 and r²SCAN another form lies lower. Its two polarities differ, and r²SCAN+rVV10's barrier back is 7 meV. In r²SCAN+rVV10 and r²SCAN its energies are single points with 18×18 k-points, which is finer than in most cases.", "r²SCAN+rVV10": 13.79, "r²SCAN": 13.54, "PBEsol": 12.4, "LDA": 12.71, "HSE06": 14.32}, {"member": "Ga₂S₂Se (S–Ga–Se–Ga–S from the bottom)", "note": "Its own record lists a doubt.", "r²SCAN+rVV10": 12.81, "r²SCAN": 12.68, "PBEsol": 11.68, "LDA": 11.93, "HSE06": 13.34}], "agreement": {"margin": 0.1, "all methods": {"on_each_member's_sign": {"agree": 2, "disagree": 0}, "on_each_pair's_order": {"agree": 1, "disagree": 0}}, "r²SCAN against r²SCAN+rVV10": {"on_each_member's_sign": {"agree": 2, "disagree": 0}, "on_each_pair's_order": {"agree": 1, "disagree": 0}, "mean_difference": -0.19, "mean_absolute_difference_as_percent_of_the_mean_size": 1.4, "mean_absolute_difference_in_changes_between_members_as_percent_of_their_mean_size": 12.2}, "PBEsol against r²SCAN+rVV10": {"on_each_member's_sign": {"agree": 2, "disagree": 0}, "on_each_pair's_order": {"agree": 1, "disagree": 0}, "mean_difference": -1.26, "mean_absolute_difference_as_percent_of_the_mean_size": 9.5, "mean_absolute_difference_in_changes_between_members_as_percent_of_their_mean_size": 26.5}, "LDA against r²SCAN+rVV10": {"on_each_member's_sign": {"agree": 2, "disagree": 0}, "on_each_pair's_order": {"agree": 1, "disagree": 0}, "mean_difference": -0.98, "mean_absolute_difference_as_percent_of_the_mean_size": 7.4, "mean_absolute_difference_in_changes_between_members_as_percent_of_their_mean_size": 20.4}, "HSE06 against r²SCAN+rVV10": {"on_each_member's_sign": {"agree": 2, "disagree": 0}, "on_each_pair's_order": {"agree": 1, "disagree": 0}, "mean_difference": 0.53, "mean_absolute_difference_as_percent_of_the_mean_size": 4.0, "mean_absolute_difference_in_changes_between_members_as_percent_of_their_mean_size": 0.0}}}, {"quantity": "the barrier to uniform reversal with the lattice held, in meV per cell", "methods_and_checks": ["Plane-wave PAW DFT in VASP, for free-standing layers with static nuclei, each in its method's own structure. Any values in HSE06 or the RPA are instead single points on the r²SCAN+rVV10 structures. Each layer's type of structure is assumed, and it may never have been made in that form. The cell is hexagonal, with 5 atoms. In the polar form the planes are stacked as AbBcA from the bottom, so that the lower metal is fourfold and the upper one sixfold, and reversal swaps those. The polar shift is the middle anion's height over the metals' mean. A metal counts as sixfold if its second distance to that anion is under 1.38 times its first, unless both metals' are over 1.3 times and they have slid over 0.3 of the lattice constant from the stacking AbCaB. The barrier is the top of the path over the polar form, with that form's lattice held. Polarisations, energies and gaps weren't checked against measurements. r²SCAN+rVV10's polar displacements are 21% off those measured in bulk crystals."], "members": [{"member": "GaInS₂Se (S–Ga–Se–In–S from the bottom)", "note": "In r²SCAN+rVV10 and r²SCAN another form lies lower. Its two polarities differ, and r²SCAN+rVV10's barrier back is 7 meV. In r²SCAN+rVV10 and r²SCAN its energies are single points with 18×18 k-points, which is finer than in most cases.", "r²SCAN+rVV10": 427.2, "r²SCAN": 438.63, "PBEsol": 323.1, "LDA": 326.21, "HSE06": 391.86}, {"member": "Ga₂S₂Se (S–Ga–Se–Ga–S from the bottom)", "note": "Its own record lists a doubt.", "r²SCAN+rVV10": 70.39, "r²SCAN": 58.9, "PBEsol": 67.91, "LDA": 62.82, "HSE06": 56.51}], "agreement": {"margin": 0.5, "all methods": {"on_each_member's_sign": {"agree": 2, "disagree": 0}, "on_each_pair's_order": {"agree": 1, "disagree": 0}}, "r²SCAN against r²SCAN+rVV10": {"on_each_member's_sign": {"agree": 2, "disagree": 0}, "on_each_pair's_order": {"agree": 1, "disagree": 0}, "mean_difference": -0.03, "mean_absolute_difference_as_percent_of_the_mean_size": 4.6, "mean_absolute_difference_in_changes_between_members_as_percent_of_their_mean_size": 6.4}, "PBEsol against r²SCAN+rVV10": {"on_each_member's_sign": {"agree": 2, "disagree": 0}, "on_each_pair's_order": {"agree": 1, "disagree": 0}, "mean_difference": -53.3, "mean_absolute_difference_as_percent_of_the_mean_size": 21.4, "mean_absolute_difference_in_changes_between_members_as_percent_of_their_mean_size": 28.5}, "LDA against r²SCAN+rVV10": {"on_each_member's_sign": {"agree": 2, "disagree": 0}, "on_each_pair's_order": {"agree": 1, "disagree": 0}, "mean_difference": -54.3, "mean_absolute_difference_as_percent_of_the_mean_size": 21.8, "mean_absolute_difference_in_changes_between_members_as_percent_of_their_mean_size": 26.2}, "HSE06 against r²SCAN+rVV10": {"on_each_member's_sign": {"agree": 2, "disagree": 0}, "on_each_pair's_order": {"agree": 1, "disagree": 0}, "mean_difference": -24.6, "mean_absolute_difference_as_percent_of_the_mean_size": 9.9, "mean_absolute_difference_in_changes_between_members_as_percent_of_their_mean_size": 6.0}}}, {"quantity": "the energy with sixfold metals and the middle anion centred (AbCaB) over the polar form's, on that form's lattice, in meV per cell", "methods_and_checks": ["Plane-wave PAW DFT in VASP, for free-standing layers with static nuclei, each in its method's own structure. Any values in HSE06 or the RPA are instead single points on the r²SCAN+rVV10 structures. Each layer's type of structure is assumed, and it may never have been made in that form. The cell is hexagonal, with 5 atoms. In the polar form the planes are stacked as AbBcA from the bottom, so that the lower metal is fourfold and the upper one sixfold, and reversal swaps those. The polar shift is the middle anion's height over the metals' mean. A metal counts as sixfold if its second distance to that anion is under 1.38 times its first, unless both metals' are over 1.3 times and they have slid over 0.3 of the lattice constant from the stacking AbCaB. The barrier is the top of the path over the polar form, with that form's lattice held. Polarisations, energies and gaps weren't checked against measurements. r²SCAN+rVV10's polar displacements are 21% off those measured in bulk crystals."], "members": [{"member": "GaInS₂Se (S–Ga–Se–In–S from the bottom)", "note": "In r²SCAN+rVV10 and r²SCAN another form lies lower. Its two polarities differ, and r²SCAN+rVV10's barrier back is 7 meV. In r²SCAN+rVV10 and r²SCAN its energies are single points with 18×18 k-points, which is finer than in most cases.", "r²SCAN+rVV10": 372.3, "r²SCAN": 428.61, "PBEsol": 255.08, "LDA": 239.34, "HSE06": 424.62}, {"member": "Ga₂S₂Se (S–Ga–Se–Ga–S from the bottom)", "note": "Its own record lists a doubt.", "r²SCAN+rVV10": 316.81, "r²SCAN": 365.54, "PBEsol": 212.31, "LDA": 202.07, "HSE06": 360.53}], "agreement": {"margin": 0.5, "all methods": {"on_each_member's_sign": {"agree": 2, "disagree": 0}, "on_each_pair's_order": {"agree": 1, "disagree": 0}}, "r²SCAN against r²SCAN+rVV10": {"on_each_member's_sign": {"agree": 2, "disagree": 0}, "on_each_pair's_order": {"agree": 1, "disagree": 0}, "mean_difference": 52.5, "mean_absolute_difference_as_percent_of_the_mean_size": 15.2, "mean_absolute_difference_in_changes_between_members_as_percent_of_their_mean_size": 13.7}, "PBEsol against r²SCAN+rVV10": {"on_each_member's_sign": {"agree": 2, "disagree": 0}, "on_each_pair's_order": {"agree": 1, "disagree": 0}, "mean_difference": -111.0, "mean_absolute_difference_as_percent_of_the_mean_size": 32.2, "mean_absolute_difference_in_changes_between_members_as_percent_of_their_mean_size": 22.9}, "LDA against r²SCAN+rVV10": {"on_each_member's_sign": {"agree": 2, "disagree": 0}, "on_each_pair's_order": {"agree": 1, "disagree": 0}, "mean_difference": -124.0, "mean_absolute_difference_as_percent_of_the_mean_size": 35.9, "mean_absolute_difference_in_changes_between_members_as_percent_of_their_mean_size": 32.8}, "HSE06 against r²SCAN+rVV10": {"on_each_member's_sign": {"agree": 2, "disagree": 0}, "on_each_pair's_order": {"agree": 1, "disagree": 0}, "mean_difference": 48.0, "mean_absolute_difference_as_percent_of_the_mean_size": 13.9, "mean_absolute_difference_in_changes_between_members_as_percent_of_their_mean_size": 15.5}}}, {"quantity": "the polar shift, in Å", "methods_and_checks": ["Plane-wave PAW DFT in VASP, for free-standing layers with static nuclei, each in its method's own structure. Any values in HSE06 or the RPA are instead single points on the r²SCAN+rVV10 structures. Each layer's type of structure is assumed, and it may never have been made in that form. The cell is hexagonal, with 5 atoms. In the polar form the planes are stacked as AbBcA from the bottom, so that the lower metal is fourfold and the upper one sixfold, and reversal swaps those. The polar shift is the middle anion's height over the metals' mean. A metal counts as sixfold if its second distance to that anion is under 1.38 times its first, unless both metals' are over 1.3 times and they have slid over 0.3 of the lattice constant from the stacking AbCaB. The barrier is the top of the path over the polar form, with that form's lattice held. Polarisations, energies and gaps weren't checked against measurements. r²SCAN+rVV10's polar displacements are 21% off those measured in bulk crystals."], "members": [{"member": "GaInS₂Se (S–Ga–Se–In–S from the bottom)", "note": "In r²SCAN+rVV10 and r²SCAN another form lies lower. Its two polarities differ, and r²SCAN+rVV10's barrier back is 7 meV. In r²SCAN+rVV10 and r²SCAN its energies are single points with 18×18 k-points, which is finer than in most cases.", "r²SCAN+rVV10": 0.274, "r²SCAN": 0.275, "PBEsol": 0.288, "LDA": 0.286}, {"member": "Ga₂S₂Se (S–Ga–Se–Ga–S from the bottom)", "note": "Its own record lists a doubt.", "r²SCAN+rVV10": 0.338, "r²SCAN": 0.34, "PBEsol": 0.352, "LDA": 0.35}], "agreement": {"margin": 0.01, "all methods": {"on_each_member's_sign": {"agree": 2, "disagree": 0}, "on_each_pair's_order": {"agree": 1, "disagree": 0}}, "r²SCAN against r²SCAN+rVV10": {"on_each_member's_sign": {"agree": 2, "disagree": 0}, "on_each_pair's_order": {"agree": 1, "disagree": 0}, "mean_difference": 0.0015, "mean_absolute_difference_as_percent_of_the_mean_size": 0.5, "mean_absolute_difference_in_changes_between_members_as_percent_of_their_mean_size": 1.6}, "PBEsol against r²SCAN+rVV10": {"on_each_member's_sign": {"agree": 2, "disagree": 0}, "on_each_pair's_order": {"agree": 1, "disagree": 0}, "mean_difference": 0.014, "mean_absolute_difference_as_percent_of_the_mean_size": 4.6, "mean_absolute_difference_in_changes_between_members_as_percent_of_their_mean_size": 0.0}, "LDA against r²SCAN+rVV10": {"on_each_member's_sign": {"agree": 2, "disagree": 0}, "on_each_pair's_order": {"agree": 1, "disagree": 0}, "mean_difference": 0.012, "mean_absolute_difference_as_percent_of_the_mean_size": 3.9, "mean_absolute_difference_in_changes_between_members_as_percent_of_their_mean_size": 0.0}}}, {"quantity": "the gap, in eV", "methods_and_checks": ["Plane-wave PAW DFT in VASP, for free-standing layers with static nuclei, each in its method's own structure. Any values in HSE06 or the RPA are instead single points on the r²SCAN+rVV10 structures. Each layer's type of structure is assumed, and it may never have been made in that form. The cell is hexagonal, with 5 atoms. In the polar form the planes are stacked as AbBcA from the bottom, so that the lower metal is fourfold and the upper one sixfold, and reversal swaps those. The polar shift is the middle anion's height over the metals' mean. A metal counts as sixfold if its second distance to that anion is under 1.38 times its first, unless both metals' are over 1.3 times and they have slid over 0.3 of the lattice constant from the stacking AbCaB. The barrier is the top of the path over the polar form, with that form's lattice held. Polarisations, energies and gaps weren't checked against measurements. r²SCAN+rVV10's polar displacements are 21% off those measured in bulk crystals."], "members": [{"member": "GaInS₂Se (S–Ga–Se–In–S from the bottom)", "note": "In r²SCAN+rVV10 and r²SCAN another form lies lower. Its two polarities differ, and r²SCAN+rVV10's barrier back is 7 meV. In r²SCAN+rVV10 and r²SCAN its energies are single points with 18×18 k-points, which is finer than in most cases.", "r²SCAN+rVV10": 0.85, "r²SCAN": 0.827, "PBEsol": 0.421, "PBEsol with spin–orbit coupling": 0.303, "LDA": 0.394, "HSE06": 1.301}, {"member": "Ga₂S₂Se (S–Ga–Se–Ga–S from the bottom)", "note": "Its own record lists a doubt.", "r²SCAN+rVV10": 1.405, "r²SCAN": 1.375, "PBEsol": 0.946, "PBEsol with spin–orbit coupling": 0.82, "LDA": 0.948, "HSE06": 1.855}], "agreement": {"margin": 0.02, "all methods": {"on_each_member's_sign": {"agree": 2, "disagree": 0}, "on_each_pair's_order": {"agree": 1, "disagree": 0}}, "r²SCAN against r²SCAN+rVV10": {"on_each_member's_sign": {"agree": 2, "disagree": 0}, "on_each_pair's_order": {"agree": 1, "disagree": 0}, "mean_difference": -0.0265, "mean_absolute_difference_as_percent_of_the_mean_size": 2.4, "mean_absolute_difference_in_changes_between_members_as_percent_of_their_mean_size": 1.3}, "PBEsol against r²SCAN+rVV10": {"on_each_member's_sign": {"agree": 2, "disagree": 0}, "on_each_pair's_order": {"agree": 1, "disagree": 0}, "mean_difference": -0.444, "mean_absolute_difference_as_percent_of_the_mean_size": 39.4, "mean_absolute_difference_in_changes_between_members_as_percent_of_their_mean_size": 5.4}, "PBEsol with spin–orbit coupling against r²SCAN+rVV10": {"on_each_member's_sign": {"agree": 2, "disagree": 0}, "on_each_pair's_order": {"agree": 1, "disagree": 0}, "mean_difference": -0.566, "mean_absolute_difference_as_percent_of_the_mean_size": 50.2, "mean_absolute_difference_in_changes_between_members_as_percent_of_their_mean_size": 6.8}, "LDA against r²SCAN+rVV10": {"on_each_member's_sign": {"agree": 2, "disagree": 0}, "on_each_pair's_order": {"agree": 1, "disagree": 0}, "mean_difference": -0.457, "mean_absolute_difference_as_percent_of_the_mean_size": 40.5, "mean_absolute_difference_in_changes_between_members_as_percent_of_their_mean_size": 0.2}, "HSE06 against r²SCAN+rVV10": {"on_each_member's_sign": {"agree": 2, "disagree": 0}, "on_each_pair's_order": {"agree": 1, "disagree": 0}, "mean_difference": 0.45, "mean_absolute_difference_as_percent_of_the_mean_size": 40.0, "mean_absolute_difference_in_changes_between_members_as_percent_of_their_mean_size": 0.2}}}]}